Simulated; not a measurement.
{"formula": "Mg3(BO3)F3", "space_group": "P6_3/m", "property": "point defect", "of": {"defect": "Al on Mg's site"}, "method": {"name": "HSE06 supercell at one k-point, with the atoms held where r²SCAN left them after a search in PBEsol, and corrected for its size", "program": "VASP 6.6.1, with our DFT code for the band gap and the permittivities, and pydefect 0.10.1 for the correction"}, "notes": ["Charges from +1 to −1 were calculated, in a supercell of 120 atoms whose images lie 10.8 Å apart. There, at one mean-value k-point, away from Γ, VASP relaxed eleven defect structures with PBEsol, and then, with r²SCAN, the best at each charge that the defect held. A relaxation stops, often at its first step in the second functional, once it is predicted to gain under 4 meV more in the first or 8 meV in the second, and that gain is counted. One that runs out of steps may have up to 50 meV left. The size correction (after Kumagai and Oba) uses a static permittivity of 5.3 to 5.6 by axis.", "Only the nearest neighbours are listed, so longer bonds may be left out.", "The remaining notes are on the crystal's structure and ground state.", "The gap in r²SCAN is typically 20 to 30% too narrow, by our tests."], "caution": "Some of these results are doubtful; see the notes after them.", "structure": {"cell": {"a": 8.806, "c": 3.088}, "sites": [["Mg", "6h", 0.367, 0.0299, 0.25], ["B", "2c", "1/3", "2/3", 0.25], ["O", "6h", 0.1545, 0.6042, 0.25], ["F", "6h", 0.3, 0.2101, 0.25]], "relaxed_in": "r²SCAN", "starting_structure": "a calculated one from the Materials Project"}, "values": {"host_band_gap_eV": 7.59, "stable_charges": null, "transition_levels": [{"charges": "+1/-1", "above_valence_band_eV": null, "below_conduction_band_eV": null}]}, "ground_state": {"method": "r²SCAN", "program": "our DFT code", "energy_above_hull_meV_per_atom": 0, "magnetic_order": "none"}, "notes_on_the_results": {"notes": ["VASP then ran HSE06 on two of the defect's structures and on the perfect cell, with the atoms held. Those are the states that were stable in r²SCAN or might become so, and the hybrid hasn't tested any other charge. The valence-band top is the perfect cell's highest level, moved by r²SCAN's step from its k-point to the true top, and the gap of 7.6 eV is HSE06's by our DFT code.", "The study in r²SCAN has these doubts. At a charge of −1, but for the move of the conduction-band bottom to HSE06's, electrons are bound hardly more deeply than in the perfect crystal, if at all, and may lie on the host. So that charge isn't counted. Whether a charge more negative than 0 is stable isn't known, since that turns on an energy that this method can't give. The hybrid ran only on its structures, so a level beside a charge of −1 isn't settled here either.", "As the Fermi level rises through the gap, the defect's charge seems to go from +1 to −1. (+1/−1) isn't settled: at a charge of 0, the search for a trapped electron found only one that has at most a quarter of its orbital on any one atom, and whose depth this method can't give. Such a carrier can still be a small polaron that one atom shares with its neighbours. By r²SCAN or r²SCAN+rVV10, with the self-interaction taken out, most that we examined had over two thirds of their orbital on seven atoms. Whatever that state's energy, the charges +1 and −1 cross 6.15 eV above the valence-band top and 1.44 eV below the conduction-band bottom, so the donor level is at least that deep. The charge of −1 may not be stable at all, since the state at a charge of 0 may lie lower.", "Counting from the valence-band top, the study from r²SCAN's energies, in the same gap, has (+1/−1) unsettled at 6.16 eV. Not all of that study's levels are settled.", "At a charge of +1, it has 3 F at 1.86 Å and 3 O at 1.91 Å, where Mg had 3 F at 1.95 to 1.99 Å and 3 O at 2.10 Å. At a charge of −1, it has 3 O at 1.82 to 1.94 Å and 3 F at 1.85 to 1.93 Å, where Mg had 3 F at 1.95 to 1.99 Å and 3 O at 2.10 Å.", "HSE06 often makes so wide a gap too narrow, by a few tenths of an eV or, in the widest, by over 2 eV, so levels may lie further from one edge or both than is given, and one just inside the true gap may be missed."], "on_the_method": {"known_error": "Twenty donors' levels were 0.13 eV from measured ones on average, but the eight deeper than 0.1 eV were 0.3 off and the worst 1.2."}}, "run_times": {"this_property": ["Our DFT code, r²SCAN single point (20 atoms, 72 k-points): 12 s on 4 vCPUs (Intel Xeon).", "Our DFT code, HSE06 single point with band energies (20 atoms, 54 k-points, bands at 1 k-point): 32 s on 16 vCPUs (AMD EPYC).", "Our DFT code, r²SCAN single point with band energies (20 atoms, 160 k-points, bands at 4 k-points): 13 s on 4 vCPUs (Intel Xeon).", "Our DFT code, r²SCAN DFPT Γ-point phonons, permittivity and Born charges with their ground state (20 atoms, 72 k-points, further k-points of its own for the field's response): 29 s on 16 vCPUs (AMD EPYC).", "pydefect, finite-size charge corrections, 20 runs: 2 to 6 s each on 4 vCPUs (AMD EPYC), summing to 65 s.", "Its runs, timed or not, include those on the perfect crystal, and the semilocal search for the defect's structures."]}}